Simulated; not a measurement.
{"formula": "SrGeO3", "space_group": "P-1", "property": "vacancy", "of": {"defect": "Ge vacancy", "site": ["Ge", "2i", 0.0032, 0.4952, 0.7507], "charge": 0}, "method": {"name": "r²SCAN supercell, relaxed in a fixed cell", "program": "dft", "known_error": "In 25 pure metals the vacancy's energy was 0.3 eV from the measured one on average and up to 1.1 eV off, and five vacancies other than O's in compounds with a gap were 0.2 to 1.1 eV too low; no alloy or metallic compound was checked, and of magnetic compounds only two oxides, whose O vacancies were 0.3 and 0.9 eV too high."}, "notes": ["It is in a supercell of 120 atoms that repeats every 11.7 Å.", "In the compound the chemical potential of Ge is at most its element's, and wherever it is lower, the vacancy costs less by as much.", "Only the neutral defect was calculated, though in a crystal with a gap a charged one may cost less.", "An element's sites are numbered in the order in which the structure lists them.", "The remaining notes are on the crystal's structure and ground state.", "The gap in r²SCAN is typically 20 to 30% too narrow, by our tests."], "caution": "Some of these results are doubtful; see the notes after them.", "values": {"formation_energy_with_its_atom_put_in_its_element_eV": 7.48, "the_same_with_no_atom_moved_eV": 11.74, "element_as": "Ge (space group Fd-3m)", "change_of_net_moment_muB": 2.0}, "structure": {"cell": {"a": 8.664, "b": 9.956, "c": 11.178, "alpha": 73.93, "beta": 89.95, "gamma": 77.87}, "sites": [["Sr", "2i", 0.0681, 0.1484, 0.1562], ["Sr", "2i", 0.1011, 0.1488, 0.5155], ["Sr", "2i", 0.2483, 0.4979, 0.0105], ["Sr", "2i", 0.2486, 0.5023, 0.5087], ["Sr", "2i", 0.4153, 0.8501, 0.3371], ["Sr", "2i", 0.4237, 0.8425, 0.9858], ["Ge", "2i", 0.0032, 0.4952, 0.7507], ["Ge", "2i", 0.1056, 0.7909, 0.2165], ["Ge", "2i", 0.2406, 0.2034, 0.861], ["Ge", "2i", 0.2546, 0.7949, 0.7108], ["Ge", "2i", 0.4, 0.2037, 0.359], ["Ge", "2i", 0.4972, 0.5068, 0.7487], ["O", "2i", 0.0037, 0.5866, 0.86], ["O", "2i", 0.0426, 0.4141, 0.4035], ["O", "2i", 0.0774, 0.8963, 0.635], ["O", "2i", 0.0903, 0.1094, 0.8434], ["O", "2i", 0.1234, 0.6265, 0.178], ["O", "2i", 0.1308, 0.7631, 0.3757], ["O", "2i", 0.1849, 0.3684, 0.7403], ["O", "2i", 0.2308, 0.8965, 0.1409], ["O", "2i", 0.2436, 0.76, 0.8708], ["O", "2i", 0.2507, 0.2393, 0.0035], ["O", "2i", 0.2732, 0.1024, 0.3294], ["O", "2i", 0.3148, 0.6288, 0.6745], ["O", "2i", 0.3675, 0.2398, 0.5009], ["O", "2i", 0.3836, 0.3672, 0.2382], ["O", "2i", 0.4015, 0.8937, 0.6467], ["O", "2i", 0.42, 0.0971, 0.8444], ["O", "2i", 0.4539, 0.5865, 0.3588], ["O", "2i", 0.4949, 0.4154, 0.903]], "relaxed_in": "r²SCAN", "starting_structure": "a measured one from the Crystallography Open Database"}, "ground_state": {"method": "r²SCAN", "program": "dft", "energy_above_hull_meV_per_atom": 0, "magnetic_order": "none"}, "notes_on_the_results": {"notes": ["Of the sites that DFT relaxed, the cheapest is Ge1. The energy with no atom moved is rough, since it adds the gain by relaxing as found on the relaxation's coarser k-points.", "Relaxing moves the nearest atoms: 4 O by between 1.00 Å inwards and 0.81 Å outwards. The distances that shorten by 0.4 Å or more, to under 3.6 Å, are 1 O–O from 2.98 to 1.23 Å, 1 Ge–Sr from 3.75 to 3.35 Å, 1 O–Sr from 3.92 to 2.85 Å, 1 O–Sr from 3.92 to 2.97 Å, 1 O–Sr from 3.94 to 3.09 Å, 1 Ge–O from 4.09 to 3.58 Å and 4 more, which may include new bonds.", "The crystal's gap in r²SCAN is 4.13 eV, and the vacancy leaves 6.0 electrons in it, about 0.4 eV above the valence band, and 2.0 empty states in it, about 1.7 eV above the valence band. Further filled levels lie up to about 0.2 eV above the valence band.", "Many real oxides, nitrides and halides trap a hole on one or two anions beside a cation's vacancy, and a functional without exact exchange tends to spread it. So such a vacancy's empty levels may lie much deeper in the gap, and nothing here shows that it is a shallow acceptor.", "The final run's finer k-points lowered the vacancy's energy by 0.39 eV, which is included. A learned potential (PET-OMat) gave DFT its first guesses. It also pushed the atoms around this vacancy to look for other minima, and the lowest that it reached in that way led DFT to a higher form. From the undistorted crystal, DFT reached the same energy. 30 further starting structures for DFT, on three of the sites, had a new bond or two between the vacancy's anions, or one anion moved into the empty site. Those gave no clearly lower form. Also relaxed: Ge1 from a pushed guess, 0.34 eV higher (its largest move is O's 1.91 Å, its shortest new contact is O–O at 1.34 Å and its highest filled level lies about 1.5 eV above the valence band); Ge1 from a starting structure with an anion in the empty site, 0.47 eV higher (its largest move is O's 1.94 Å, its shortest new contact is O–O at 1.34 Å and its highest filled level lies about 1.6 eV above the valence band); Ge1 from a starting structure with bonded anions, 0.58 eV higher (its largest move is O's 1.65 Å, its shortest new contact is O–O at 1.32 Å and its highest filled level lies about 1.6 eV above the valence band); Ge6 from a pushed guess, 0.62 eV higher; Ge6 from a starting structure with an anion in the empty site, 0.68 eV higher; Ge2 from its first guess, 0.70 eV higher; Ge6 from its first guess, 0.75 eV higher; Ge2 from a starting structure with bonded anions, 0.86 eV higher; Ge2 from a starting structure with bonded anions, 0.92 eV higher; Ge6 from a starting structure with bonded anions, 0.93 eV higher; Ge2 from a starting structure with bonded anions, 1.08 eV higher; Ge2 from a starting structure with bonded anions, 1.47 eV higher; and 9 more. Further sites were relaxed only with that potential, which puts Ge3, Ge5 and Ge4 higher, though it can misrank them."]}, "run_times": {"this_property": ["The learned potential PET-OMat, relaxations of a supercell with a vacancy (119 atoms, 6 defect positions): 8.3 min on 16 vCPUs (AMD EPYC).", "r²SCAN relaxation in a fixed cell, 44 runs (4 k-points): from 53 s (120 atoms, 7 steps) to 7.4 min (119 atoms, spin-polarised, 12 steps) on 16 vCPUs (AMD EPYC), summing to 1.9 h.", "r²SCAN single point, 78 runs (119 atoms): from 31 s (4 k-points) to 5.2 min (4 k-points, spin-polarised) on 16 vCPUs (AMD EPYC), summing to 88 min.", "r²SCAN single point, 2 runs (60 atoms): 11 s (8 k-points) and 27 s (24 k-points) on 16 vCPUs (AMD EPYC).", "Together these used 56 vCPU-hours.", "Its runs, timed or not, include those on the perfect crystal, but not any shared ones behind its element's energy."]}}